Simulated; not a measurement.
{"formula": "Er2Zn(SO4)2(TeO3)2", "space_group": "P-1", "property": "large polarons", "method": {"name": "r²SCAN, by Fröhlich's model and Feynman's solution of it, from the band masses, the Born charges and the vibrations at Γ", "program": "our DFT code", "known_error": "In our tests on six simple semiconductors and halides, the electrons' coupling lay within 20% of the value that follows from measurements in five (listed by Devreese, arXiv:cond-mat/0004497) and was half of it in CuCl (whose measured phonon we took from memory), and holes, edges of d or f bands and compounds of Pb, Bi or Po weren't tested; none of those tests used our PAW files with 4f in the core."}, "notes": ["Spin–orbit coupling is left out. Where an edge is made of the levels of Te, other than s levels, it can change that carrier's mass severalfold, and the other values change with the mass.", "With 4f held in the core, the band edges are those of the other electrons, and the real crystal may have a 4f level between them.", "Masses are in electron masses, at the polar phonons' energy from each band edge, and α is the Fröhlich coupling. The model leaves out short-range forces, which can trap a carrier whatever its α.", "Here k is in the reciprocal vectors of the cell that is given.", "The remaining notes are on the crystal's structure and ground state.", "Er is calculated as trivalent, with its 4f electrons held in the core, so their moment and levels are left out. Its PAW file is pslibrary's, regenerated with an added f projector that was set by agreement with VASP.", "The gap in r²SCAN is usually too narrow, but the 4f levels that are left out, above all Pr's and Tb's, can really lie inside a wide gap, and make the real one narrower still.", "The ground state's values with spin–orbit coupling are our DFT code's without it, plus the changes that VASP finds in r²SCAN, since our DFT code can't add it with our PAW files that hold 4f electrons in the core."], "structure": {"cell": {"a": 5.221, "b": 7.757, "c": 8.036, "alpha": 64.29, "beta": 73.23, "gamma": 85.42}, "sites": [["Er", "2i", 0.0774, 0.2521, 0.5178], ["Zn", "1a", 0, 0, 0], ["Te", "2i", 0.4848, 0.7249, 0.1632], ["S", "2i", 0.2411, 0.7542, 0.7475], ["O", "2i", 0.1079, 0.5919, 0.7502], ["O", "2i", 0.1349, 0.7699, 0.9304], ["O", "2i", 0.1788, 0.926, 0.5857], ["O", "2i", 0.2466, 0.559, 0.3967], ["O", "2i", 0.2486, 0.923, 0.1696], ["O", "2i", 0.2778, 0.1949, 0.7448], ["O", "2i", 0.4678, 0.2677, 0.2882]], "relaxed_in": "r²SCAN", "starting_structure": "a calculated one from the Materials Project"}, "values": {"electron_frohlich_coupling": 5.61, "electron_polaron_binding_meV": null, "electron_polaron_mass_m_e": null, "hole_frohlich_coupling": 7.96, "hole_polaron_binding_meV": null, "hole_polaron_mass_m_e": null, "mean_longitudinal_polar_phonon_meV": 54}, "ground_state": {"method": "r²SCAN", "program": "our DFT code", "energy_above_hull_meV_per_atom": 0, "magnetic_order_without_4f_moments": "none"}, "notes_on_the_results": {"notes": ["ε∞ is 3.31 and ε₀ is 9.30, and 1/ε∞ − 1/ε₀, as a mean over directions, is 0.194. The longitudinal polar modes that screen most lie between 26 and 147 meV. One mean stands for them only roughly.", "Electrons, at the zone-boundary point k = (0.5, −0.5, 0): the conductivity mass is 2.6, and α uses ⟨√m⟩² = 3.0. Summed over the polar modes, α is 5.61, and with a mean phonon of 54 meV the length √(ħ/2mω) is 4.8 Å. The polaron is bound by 338 meV, and its mass is 21. With the band's anisotropy, the coupling adds to the polaron's mass, to first order, as α = 7.32 would in a round band. By direction and band, the masses run from about 1.1 to 10 or more, so one mass stands for them only roughly. The polaron's binding and mass count as no value, since so strongly coupled a carrier may well trap itself and hop, which a large polaron's model doesn't describe.", "Holes, at the zone-boundary point k = (0, 0, 0.5): the conductivity mass is 4.9, and α uses ⟨√m⟩² = 6.1. Summed over the polar modes, α is 7.96, and with a mean phonon of 54 meV the length √(ħ/2mω) is 3.4 Å. The polaron is bound by 520 meV, and its mass is 320. With the band's anisotropy, the coupling adds to the polaron's mass, to first order, as α = 12.10 would in a round band. By direction and band, the masses run from about 1.5 to 22 or more, so one mass stands for them only roughly. The polaron's binding and mass count as no value, since so strongly coupled a carrier may well trap itself and hop, which a large polaron's model doesn't describe. Many carriers would lie further from the edge than the band was followed, so the conductivity mass and the polaron's mass are rough.", "Each band within 0.12 eV of an edge is calculated out to 0.4 Å⁻¹ from it, and interpolated smoothly between the calculated directions. The conductivity mass is from the carriers' mean squared speed in those bands, by Boltzmann's weights. Their kT is set to two fifths of the phonons' energy, so that a parabolic band's current would be carried at that energy.", "For the coupling and the range of masses, a band is taken as a parabola in each direction, which understates α and the polaron's mass where it flattens further out. Where it doesn't reach the phonons' energy, the parabola is fitted where it comes nearest to that, and is rough. In the coupling, a split-off band counts by its Boltzmann factor at 300 K, or is left out if it's over 0.04 eV away and flat in some direction. A polaron's mass is the conductivity mass times the factor that Feynman's whole solution gives for the ellipsoid that best fits its band."]}, "run_times": {"this_property": ["Our DFT code, r²SCAN DFPT Γ-point phonons, permittivity and Born charges with their ground state (21 atoms, 45 k-points): 24 min on 16 vCPUs (Intel Xeon).", "Our DFT code, r²SCAN single point with band energies, 3 runs (21 atoms, 45 k-points): from 15 s to 17 s (both of those: bands at 189 k-points) on 16 vCPUs (Intel Xeon), summing to 48 s.", "Together these used 6.5 vCPU-hours."]}}